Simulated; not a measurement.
{"formula": "VMnPd4", "space_group": "Pmmm", "property": "magnetic ground state among collinear orders", "method": {"name": "r²SCAN", "program": "dft", "known_error": "On metals of V to Ni other than oxides and halides in our tests, it told rightly whether a magnet has a net moment or is an antiferromagnet in 82 of 96, made strong magnets' net moments 14% too large on average, and gave moments to 13 of 22 that have no magnetic order. Its competing phases and elements may have used any of our builds. Put on one zero, their energies agreed within 0.13 meV per atom in nine of ten, but about one magnetic run in fifty ended in another state."}, "notes": ["The moments are spins alone, and a site's is that within a sphere whose radius is about 0.4 of its atom's shortest bond.", "A label such as Pd1 counts that element's sites, in the structure's order.", "Plain r²SCAN's moments in the antiferromagnetic metals that we tested were about right where the measured ones are large, but 1 to 2 μB too high where those are about 2 μB or less. Plain r²SCAN also gives moments, small or large, to many metals that have no magnetic order."], "caution": "Some of these results are doubtful; see the notes after them.", "values": {"magnetic_order": "antiferromagnetic", "kind_of_order_is_decided_in_this_method": true, "net_moment_μB_per_formula_unit": 0.0, "site_moments_μB": {"V": [1.67, -1.67], "Mn": [4.08, -4.08], "Pd1": [0.06, -0.06]}, "list_of_orders": [{"order": "the ground state's order (spins opposed in all of the V–V pairs at 2.81 Å, all of the Mn–Mn pairs at 2.81 Å, all of the V–V pairs at 3.72 Å, none of the Mn–Mn pairs at 3.72 Å and half of the Mn–V pairs at 4.81 Å)", "energy_meV_per_magnetic_atom": -56}, {"order": "spins opposed in all of the V–V pairs at 2.81 Å, all of the Mn–Mn pairs at 2.81 Å, none of the V–V pairs at 3.72 Å, none of the Mn–Mn pairs at 3.72 Å and half of the Mn–V pairs at 4.81 Å", "energy_meV_per_magnetic_atom": -38}, {"order": "spins opposed in half of the V–V pairs at 2.81 Å, all of the Mn–Mn pairs at 2.81 Å, all of the V–V pairs at 3.72 Å, none of the Mn–Mn pairs at 3.72 Å and half of the Mn–V pairs at 4.81 Å", "energy_meV_per_magnetic_atom": -30}, {"order": "Mn opposed to V (spins opposed in none of the V–V pairs at 2.81 Å, none of the Mn–Mn pairs at 2.81 Å, none of the V–V pairs at 3.72 Å, none of the Mn–Mn pairs at 3.72 Å and all of the Mn–V pairs at 4.81 Å)", "energy_meV_per_magnetic_atom": 0}]}, "structure": {"cell": {"a": 2.78, "b": 3.794, "c": 8.331}, "sites": [["V", "1a", 0, 0, 0], ["Mn", "1h", 0.5, 0.5, 0.5], ["Pd", "2q", 0, 0, 0.335], ["Pd", "2t", 0.5, 0.5, 0.161]], "relaxed_in": "r²SCAN", "starting_structure": "a calculated one from the Alexandria database"}, "ground_state": {"method": "r²SCAN", "program": "dft", "energy_above_hull_meV_per_atom": 33}, "notes_on_the_results": {"notes": ["By their coarse meshes of k-points, the list's energies can be several meV off.", "Spins are opposed in all of the Mn–Mn pairs at 2.78 Å and in all of the V–V pairs at 2.78 Å.", "This is the lowest state found from 11 collinear starts. The list's distances and energies, per V or Mn atom, are from rougher runs with fewer k-points, on the structure relaxed from parallel spins. With the two compared states relaxed and with the full k-points, this state lies 64 meV per V or Mn atom below the state that parallel spins led to. Some spins of a parallel start turned over by themselves, so there is no relaxed parallel state to compare with. The list leaves out further states, from −16.7 up.", "In its magnetic order, a distortion shifts atoms by up to 0.03 Å, which is averaged out in the structure that is given."]}}